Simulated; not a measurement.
{"step": "AlH(CH3)2Cl* → AlH(CH3)Cl* + CH3*", "face": "RhAl(110)", "about": "Part of a network of reactions for the thermal atomic layer deposition of RhAl on itself. The slab was cut from the crystal at rev-vdW-DF2's lattice (a = 2.990 Å), and is 6.4 Å thick, with its lowest 50% of atoms held and Al and Rh outermost. In rev-vdW-DF2 it had the lowest surface energy of 8 endings of 5 low-index faces that aren't polar, each in its smallest cell, at chemical potentials midway between those of the film's equilibria with its two neighbouring solids. In rev-vdW-DF2's tests of this slab with Cl, CO and an adatom, a finer k-mesh than the energies' moved an energy of adsorption by up to 0.04 eV (2.3%), a wider cell (where the site was the same) by 0.009 eV (0.5%), and more held layers by 0.06 eV (3.7%), where the percentages are of those energies' mean size.", "method": "Plane-wave PAW DFT in our DFT code. rev-vdW-DF2 made the structures and vibrations, from starts that learned potentials proposed, and r²SCAN+rVV10, optB88-vdW and RPBE are single points on those structures. optB88-vdW is close kin to rev-vdW-DF2, so their agreement shows little, and RPBE has no dispersion, so it binds large fragments too weakly. A star marks what is adsorbed. Each fragment is alone in its cell on a clean face, where a film that grows is crowded and rough. Energies are electronic, with no zero-point energy unless they say so. The slab is Al32Rh32, with its lowest 32 atoms held, in a cell of 1.01 nm² by 25 Å, with a dipole correction. Its k-mesh is 2×2 shifted for structures and 3×3 for energies, which are extrapolated from a Gaussian smearing of 0.2 eV. Each energy had a search for lower electronic states. rev-vdW-DF2's also tested for a magnet, and the other methods have spin only where it found one. Wavenumbers are with the slab held still, so by the reduced mass the stretch of a bond to one of its atoms is too low, by up to about half where that atom is much the lighter. Reactants and products are each at their lowest found, and apart, from runs that aren't among those timed here. Atoms count as bonded within 1.22 times the sum of their covalent radii plus 0.1 Å, and hollows of different stacking aren't told apart.", "search": "The learned potential PET-MAD began 18 scans and 40 guesses with the bonds half made, and refined the lowest, which it also tried at 24 other places. Another learned potential climbed from 32 copies of the lowest tops. DFT tried 1 of the lowest paths, and a lower one may exist. Moves between sites and conformers are taken to be faster than the step. One calculator jumped between all these structures, which is the likely cause of any warning on its trajectory's energy.", "known_errors": ["Against 15 barriers of small molecules on Ru, Rh, Ir and NiAl, derived from measurements (three are those of functionals that match molecular beams, one of them RPBE), the mean absolute error was 0.41 eV (46% of the mean size) in rev-vdW-DF2, 0.50 (55%) in r²SCAN+rVV10, 0.35 (39%) in optB88-vdW and 0.16 (18%) in RPBE. On average rev-vdW-DF2 put the 7 from the gas 0.56 eV (77%) too low, the 5 splittings on the surface 0.29 eV (31%) too low and the 3 recombinations 0.28 eV (22%) too high. In rev-vdW-DF2, 29 differences between them of over 0.2 eV (0.87 on average) were 58% off, and 86% had the right sign. So rev-vdW-DF2 missed our pass mark (0.2 eV and 25%, with differences under 50% off and 85% right in sign). RPBE met it. Trends between faces are barely tested. No measured case had a halogen, a precursor or a large ligand, or was on Mo or a silicide.", "In all 26 whole reactions that were checked against tabulated enthalpies (of metal halides, carbonyls and RuO₄), all four methods put the way from the gaseous precursor to the film too far uphill, by a mean 1.6 to 1.9 eV a molecule (47% to 57% of the mean size). Their spread doesn't show this error, and how it's shared among the steps is unknown.", "A random 162 steps were searched again on PET-MAD alone, about three times as hard and from another seed. In rev-vdW-DF2 its top was over 0.1 eV lower (about 14% of a typical barrier) in 24, and that much higher in 11. Only 10 of the lower ones were converged saddles that lead to the products, and those were at most 0.5 eV lower.", "As a test of the program alone, VASP made r²SCAN+rVV10 single points on the same structures for 1099 steps of smaller fragments without spin. Its barriers differed from our DFT code's by a mean 0.004 eV (0.6% of their mean size), and by at most 0.03."], "outcome": "On the lowest proposed path DFT couldn't converge this step's saddle, so the barrier is only an estimate, which may be too high or too low. The top is no stationary point: DFT relaxed it with its reacting coordinates held where PET-MAD's path was highest, and with springs on any other bond within the adsorbate that was about to part. ", "reaction_energy_eV": {"rev-vdW-DF2": -0.18, "r²SCAN+rVV10": -0.22, "optB88-vdW": -0.17, "RPBE": -0.2, "range": "0.05 eV, 26% of their mean size (0.05 eV without RPBE)", "signs": "agree"}, "in_rev-vdW-DF2": {"apart": {"AlH(CH3)2Cl*": "Al to 2 Al and 2 Rh; C to 1 Rh; Cl to 1 Al; H to 1 Rh", "AlH(CH3)Cl*": "Al to 2 Al and 2 Rh; Cl to 1 Al; H to 1 Rh", "CH3*": "C to 1 Al and 2 Rh"}, "at_the_top": {"bonds_to_the_slab_Å": {"Al1–Rh(s)": [2.48, 2.64], "Al1–Al(s)": [2.88, 3.06], "C2–Al(s)": [2.23], "C2–Rh(s)": [2.34], "Cl10–Al(s)": [2.6], "H11–Rh(s)": [1.66]}, "own_bonds_Å": {"Al1–C6": 1.96, "Al1–Cl10": 2.25, "Al1–H11": 1.89}, "bader_charge_e": -0.28, "bader_charges_e": {"Al1": 2.1, "C2": -0.56, "C6": -0.72, "Cl10": -0.84}, "work_function_eV": {"clean": 5.05, "with_it": 4.82}, "d_band_centre_of_the_bonded_atoms_when_clean_eV": -1.61, "largest_move_of_a_slab_atom_Å": 0.15, "wavenumbers_cm-1": "49 62 74 82 104 125 139 178 191 236 280 303 346 362 451 584 625 636 663 852 1152 1177 1317 1366 1394 1396 1704 2812 2890 2930 2986 3002 3014", "structure_Å": "Al1 0.00 0.00 2.02; C2 1.30 3.29 1.75; H3 1.32 2.32 2.26; H4 0.48 3.87 2.21; H5 2.24 3.81 2.05; C6 -0.81 0.88 3.57; H7 -1.37 0.14 4.16; H8 -0.05 1.33 4.23; H9 -1.52 1.67 3.28; Cl10 1.83 -1.13 2.69; H11 -1.08 -1.48 1.55; Al(s) -1.72 1.44 -0.06; Al(s) 1.84 -1.08 0.09; Rh(s) -0.87 -1.07 -0.04; Rh(s) 0.90 1.37 -0.06; Al(s) 0.00 3.86 0.03; Rh(s) 2.61 3.72 -0.14"}}, "notes": ["In r²SCAN+rVV10 the top lies below the reactants or the products, so the barrier is only the rise to the higher of those."], "notes_on_the_results": {"doubts": ["AlH(CH3)2Cl* is 1.09 eV higher in rev-vdW-DF2 in the lowest pose found with no bond past the usual limit."]}, "run_times": ["a search for a fragment's poses with the learned potential PET-MAD (75 atoms): 332 s on 16 vCPUs (Intel Xeon).", "a search for a step's saddles with the learned potential PET-MAD (75 atoms): 629 s on 16 vCPUs (Intel Xeon).", "rev-vdW-DF2 search for a saddle and its ends in our DFT code, with the learned potential PET-MAD choosing the steps (75 atoms): 713 s on 16 vCPUs (Intel Xeon).", "rev-vdW-DF2 relaxation of a slab in our DFT code (64 atoms): 21 s on 16 vCPUs (AMD EPYC).", "rev-vdW-DF2 single point on a slab in our DFT code, with a search for lower electronic states, 3 runs (64 to 75 atoms): 12 to 399 s each on 16 vCPUs (AMD EPYC, Intel Xeon).", "r²SCAN+rVV10 single point on a slab in our DFT code, with a search for lower electronic states, 2 runs (64 to 75 atoms): 72 to 115 s each on 16 vCPUs (AMD EPYC).", "optB88-vdW single point on a slab in our DFT code, with a search for lower electronic states, 2 runs (64 to 75 atoms): 21 to 42 s each on 16 vCPUs (AMD EPYC).", "RPBE single point on a slab in our DFT code, with a search for lower electronic states, 2 runs (64 to 75 atoms): 18 to 42 s each on 16 vCPUs (AMD EPYC, Intel Xeon).", "searches for saddles and their ends with a learned potential, and not DFT (75 atoms): 7 s on one shared H100.", "rev-vdW-DF2 force constants of an adsorbate by finite differences in our DFT code, 2 runs (75 atoms): 475 to 1,097 s each on 16 vCPUs (AMD EPYC, Intel Xeon)."]}